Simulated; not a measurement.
{"series": "Exchange of Cl in MCl5 with H2, in the gas", "what_changes": "the central atom, M", "about": "These values are gathered from the members' own records, and the series may have further members that aren't given here. A pair of members is compared in the methods that have both. The methods disagree on it if two put it in opposite orders, each by more than any stated margin, and it's otherwise too close to tell if one is within that margin. Signs are counted likewise. A percentage is null where the mean size is within the margin. Agreement between methods doesn't show that they're right.", "quantities": [{"quantity": "the reaction's enthalpy at 298 K, in kJ/mol", "methods_and_checks": ["Single points, in Gaussian bases, on PBE0-D3(BJ) structures, with shared vibrational and spin–orbit terms. CCSD(T) is in a triple-zeta basis, with MP2's correction to quadruple zeta. A member may never have been made. The check that follows covers only the members that are marked as within it. On 30 measured exchange enthalpies (nearly all the mean, per ligand, of replacing all of a centre's halides, methyls or hydrides with HF or water), ωB97M-V is off by a mean of 5 kJ/mol (11%), and passes the marks that were set beforehand."], "members": [{"member": "NbCl5", "ωB97M-V": 86.0, "PBE0-D3(BJ)": 92.7, "r²SCAN-D4": 108.2, "ωB97M(2)": 95.5, "CCSD(T)": 88.8}, {"member": "TaCl5", "ωB97M-V": 104.3, "PBE0-D3(BJ)": 107.5, "r²SCAN-D4": 118.8, "ωB97M(2)": 109.1, "CCSD(T)": 109.1}, {"member": "MoCl5", "ωB97M-V": 39.6, "PBE0-D3(BJ)": 49.2, "r²SCAN-D4": 67.1, "ωB97M(2)": 54.2, "CCSD(T)": 44.5}, {"member": "WCl5", "note": "WCl5 has a degenerate ground state, whose spin–orbit lowering (about 13 kJ/mol to first order) is treated only roughly, and may be missed in part or wholly. Every method shares that error.", "ωB97M-V": 73.1, "PBE0-D3(BJ)": 77.6, "r²SCAN-D4": 89.9, "ωB97M(2)": 80.3, "CCSD(T)": 77.3}], "agreement": {"margin": 4.0, "all methods": {"on_each_member's_sign": {"agree": 4, "disagree": 0}, "on_each_pair's_order": {"agree": 6, "disagree": 0}}, "PBE0-D3(BJ) against ωB97M-V": {"on_each_member's_sign": {"agree": 4, "disagree": 0}, "on_each_pair's_order": {"agree": 6, "disagree": 0}, "mean_difference": 6.0, "mean_absolute_difference_as_percent_of_the_mean_size": 7.9, "mean_absolute_difference_in_changes_between_members_as_percent_of_their_mean_size": 10.3}, "r²SCAN-D4 against ωB97M-V": {"on_each_member's_sign": {"agree": 4, "disagree": 0}, "on_each_pair's_order": {"agree": 6, "disagree": 0}, "mean_difference": 20.2, "mean_absolute_difference_as_percent_of_the_mean_size": 26.7, "mean_absolute_difference_in_changes_between_members_as_percent_of_their_mean_size": 21.4}, "ωB97M(2) against ωB97M-V": {"on_each_member's_sign": {"agree": 4, "disagree": 0}, "on_each_pair's_order": {"agree": 6, "disagree": 0}, "mean_difference": 9.03, "mean_absolute_difference_as_percent_of_the_mean_size": 11.9, "mean_absolute_difference_in_changes_between_members_as_percent_of_their_mean_size": 15.3}, "CCSD(T) against ωB97M-V": {"on_each_member's_sign": {"agree": 4, "disagree": 0}, "on_each_pair's_order": {"agree": 6, "disagree": 0}, "mean_difference": 4.17, "mean_absolute_difference_as_percent_of_the_mean_size": 5.5, "mean_absolute_difference_in_changes_between_members_as_percent_of_their_mean_size": 3.3}}}, {"quantity": "the saddle point's enthalpy over the separate reactants at 298 K, in kJ/mol", "methods_and_checks": ["Single points, in Gaussian bases, on PBE0-D3(BJ) structures, with shared vibrational and spin–orbit terms. CCSD(T) is in a triple-zeta basis, with MP2's correction to quadruple zeta. A member may never have been made. The check that follows covers only the members that are marked as within it. A check on 9 measured activation energies (of β-hydride elimination from alkyls of B, Al and Ga, and of the decay of SiH4, Si2H6 and GeH4) missed its marks, as only 5 gave a saddle in PBE0. With ωB97M-V added for such saddles, 9 of the same cases give one, and ωB97M-V is off by a mean of 10 kJ/mol (6.3%), and most on Si2H6, whose saddle lies under its products. Its changes between like molecules are 83% off, and too few are clear for a verdict. Any complex of the two reactants isn't calculated here. Where a Lewis acid meets a base such as NH3 or H2O, the barrier from their complex can be higher by 100 kJ/mol or more."]}]}